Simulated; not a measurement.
{"material": "amorphous SiO₂/largely crystalline HfO₂ with an oxide layer of 75% Li and 25% Eu", "family": "dipole layers between amorphous silica and largely crystalline hafnia", "design": {"dopant": "Li", "codopant": "Eu", "share": 25}, "added_cations_1e14_per_cm2": {"Eu": 1.81, "Li": 5.44}, "method": "Learned potentials made this structure. NEP89 quenched the two films, and PET-MAD relaxed them, and then, with every mass set to 25 u, melted the middle of the stack at 5000 K, held it at 3200 K for 4.5 ps, cooled it to 1400 K in 9 ps and then to 100 K, and relaxed it. r²SCAN in VASP at 420 eV (PAW, Γ point, dipole correction) then relaxed it for up to 12 steps, towards 0.12 eV/Å. Atoms tagged 0 stayed where the potentials put them, and those tagged 2 moved as one body. A threshold shift is the vacuum step of a blank, which is the same stack with a layer of HfO₂, less this stack's. The learned potential is poor for open 4f shells, so it melted Y in place of Eu, and only the DFT relaxation tells the two apart. There Eu is trivalent, with its 4f electrons held in the core, so their levels are left out of the gap. Our DFT code has no PAW file of Eu, Gd or Yb with 4f in the core, so VASP calculated these cells. The undoped ones are our DFT code's.", "check_against_measurements": "This method missed its check: for six elements, differences between mean shifts were 0.32 V off, where 0.25 was allowed and predicting no change gives 0.44. That supports a large change's direction, and not its size. The other quantities are unchecked. No measured shift was compared for Eu. No measured shift was compared for Li.", "limits": "There is no silicon channel, gate metal or fixed charge, and the layer was put at the interface by hand. The potentials have no explicit long-range electrostatics. PET-MAD's energies favour large dipoles more than r²SCAN's do, so it probably exaggerates differences between layers. The slab's free faces can set its gap. The melt's height is fixed by an assumed volume for each oxide, which the added thickness mostly repeats.", "note": "This is one small glass. Its step scatters from glass to glass by 0.6 to 1.2 V, depending on the layer, so only the mean of many is a prediction. A state's shares are of its weight inside VASP's PAW spheres, and another division would give other shares.", "zero_of_the_shifts": "The blank only adds HfO₂ to HfO₂, which should shift nothing, yet its vacuum step lies 0.26 ± 0.05 V from that of the stack with no layer, for an unknown cause. So the zero of these shifts is unsure by about that much, and those from the blank were mostly more negative than the measured ones.", "threshold_shift_of_all_cells_V": {"mean": -0.708, "standard_error": 0.075, "cells": 128, "mean_from_the_stack_with_no_layer": -0.443}, "r2SCAN": {"vacuum_step_hafnia_less_silica_eV": -1.427, "slab_gap_eV": 4.142, "highest_filled_state_shares": {"Si": 0.01, "O": 0.98, "Hf": 0.0, "Eu": 0.0, "Li": 0.01}, "lowest_empty_state_shares": {"Si": 0.0, "O": 0.15, "Hf": 0.85, "Eu": 0.0, "Li": 0.0}, "threshold_shift_V": -0.1, "largest_force_left_eV_per_angstrom": 0.099, "dopants": {"Eu": {"effective_coordination_number": 5.19, "oxygen_bond_angstrom": 2.297, "share_of_its_oxygens_on_Si": 0.82, "share_of_its_oxygens_on_Hf": 0.55}, "Li": {"effective_coordination_number": 3.14, "oxygen_bond_angstrom": 1.951, "share_of_its_oxygens_on_Si": 0.65, "share_of_its_oxygens_on_Hf": 0.53}}, "Si_O_Si_bridges": 40, "oxygens_on_one_Si": 16, "O_O_bonds": 0}, "structure_from_the_learned_potentials": {"cell_angstrom": [10.5, 10.5, 28.0], "elements": "Si Si O O Si O Si O Si Si O O O O O O Si O O Si O O Si O O O O O Si O O O O Si O O Si Si O O Si O Si Si O O Si Si O O O O O O Si O O O O O O O Si O O Si O Si Si O O Si O O O Hf Hf O Hf Hf O Hf Hf O O O O O O Hf O O O O O O O O O Hf Hf O O O Hf Hf O O O Hf O O O O Hf O Hf O O Hf Hf O Hf Hf Hf Hf O O O O O Hf O Hf O O O O O Hf O O O Hf Eu O Li Li O O O O Li Li O Li Li Eu", "tags": "10101111000111100010000110110000000110011110001110101001110001100001000111221222111212212211122122212112111212222121112212112121112222112121112211111111111111", "positions_angstrom": [[4.088, 6.161, 13.893], [3.743, 7.962, 6.262], [1.185, 5.047, 14.751], [6.683, 7.696, 8.156], [1.085, 5.86, 13.37], [1.228, 7.813, 9.595], [6.454, 0.52, 15.038], [2.703, 5.597, 9.307], [7.82, 4.75, 7.314], [2.595, 2.684, 7.591], [5.491, 1.182, 6.428], [3.852, 5.183, 15.139], [4.411, 8.589, 11.597], [8.842, 4.119, 14.749], [6.36, 9.578, 10.179], [7.615, 5.301, 8.833], [2.109, 6.927, 8.571], [10.08, 1.79, 8.427], [6.178, 6.848, 10.534], [6.416, 6.373, 9.041], [4.412, 10.348, 8.39], [3.906, 3.559, 7.91], [4.159, 0.345, 6.854], [9.696, 9.018, 10.862], [6.094, 0.774, 13.448], [9.396, 4.462, 7.151], [4.809, 2.889, 12.758], [4.824, 0.948, 10.971], [6.806, 7.455, 6.545], [1.114, 6.364, 7.439], [6.284, 1.548, 8.924], [2.072, 2.208, 9.027], [2.573, 7.153, 5.409], [4.028, 4.717, 9.031], [5.128, 5.672, 8.378], [0.074, 3.07, 10.62], [10.071, 7.865, 9.708], [6.64, 1.864, 7.359], [7.368, 5.939, 6.289], [4.974, 5.451, 12.741], [0.871, 3.248, 12.059], [2.539, 6.616, 13.216], [10.3, 10.352, 11.624], [9.496, 8.738, 6.617], [3.752, 9.564, 5.961], [1.523, 3.654, 6.918], [4.778, 1.307, 12.54], [0.621, 1.883, 9.631], [4.693, 4.178, 10.43], [0.493, 5.216, 5.222], [0.966, 4.853, 12.117], [6.892, 3.44, 7.082], [0.05, 2.533, 13.292], [9.544, 8.254, 8.178], [1.056, 6.641, 5.847], [9.445, 6.584, 10.374], [9.006, 0.676, 12.125], [0.686, 0.517, 10.43], [3.296, 7.754, 7.826], [2.926, 1.389, 6.7], [8.011, 1.134, 6.961], [10.231, 6.693, 13.653], [5.451, 4.134, 11.9], [10.473, 7.84, 5.664], [5.292, 7.533, 5.929], [9.605, 1.288, 6.933], [10.063, 10.273, 6.552], [5.44, 0.31, 9.609], [0.107, 3.94, 6.214], [7.954, 8.522, 6.074], [10.096, 2.412, 5.825], [5.945, 8.31, 11.265], [2.91, 8.752, 17.943], [0.177, 9.276, 18.982], [1.841, 4.047, 20.962], [8.561, 0.546, 22.343], [7.004, 2.206, 17.348], [4.56, 7.552, 20.768], [3.314, 0.548, 22.353], [5.975, 2.298, 21.243], [5.542, 7.529, 17.046], [9.71, 5.599, 15.495], [1.717, 1.248, 13.857], [9.812, 4.05, 20.757], [0.566, 2.282, 19.157], [9.811, 0.549, 20.761], [4.61, 2.301, 22.719], [5.545, 9.278, 19.027], [4.56, 0.552, 20.765], [0.728, 5.798, 21.243], [8.756, 2.65, 18.135], [7.085, 8.365, 12.391], [6.25, 4.123, 17.16], [9.809, 7.549, 20.758], [1.84, 7.55, 20.963], [5.499, 0.822, 16.396], [9.858, 2.301, 22.717], [7.418, 9.299, 22.767], [7.418, 5.794, 22.772], [6.718, 9.234, 17.404], [5.975, 9.298, 21.245], [3.511, 3.009, 17.545], [8.902, 5.517, 17.73], [2.168, 2.298, 22.778], [9.874, 7.403, 18.577], [9.82, 0.749, 18.573], [0.597, 4.34, 16.928], [2.169, 9.299, 22.778], [7.842, 6.557, 15.511], [3.313, 7.548, 22.355], [7.09, 0.548, 20.952], [4.56, 4.056, 20.768], [1.84, 0.548, 20.965], [0.897, 10.054, 12.791], [0.728, 2.298, 21.247], [5.809, 2.282, 19.024], [7.001, 6.065, 17.184], [5.835, 5.871, 19.124], [9.86, 9.294, 22.718], [8.564, 7.544, 22.344], [10.167, 4.052, 18.606], [7.417, 2.296, 22.766], [1.37, 9.254, 16.805], [4.244, 7.449, 18.593], [0.727, 9.297, 21.246], [2.489, 4.198, 16.216], [7.09, 4.048, 20.953], [2.124, 9.889, 15.105], [7.883, 0.306, 17.946], [2.199, 2.373, 12.186], [7.087, 7.546, 20.959], [3.313, 4.048, 22.354], [9.859, 5.795, 22.714], [8.563, 4.045, 22.342], [3.453, 5.636, 18.021], [0.337, 0.433, 16.961], [4.61, 5.799, 22.729], [7.966, 7.869, 18.093], [2.167, 5.799, 22.774], [4.715, 4.116, 18.632], [0.207, 7.601, 16.747], [0.516, 5.852, 19.201], [4.612, 9.301, 22.724], [5.973, 5.796, 21.25], [8.287, 2.587, 13.334], [4.603, 7.634, 14.237], [8.974, 4.869, 10.243], [3.675, 1.555, 16.317], [6.916, 9.515, 15.347], [7.049, 3.852, 11.92], [7.549, 1.706, 15.322], [2.4, 2.437, 15.258], [6.604, 7.935, 14.218], [7.814, 9.883, 11.536], [3.585, 0.536, 13.299], [4.688, 0.56, 18.973], [8.856, 7.287, 12.15], [3.048, 8.855, 13.191]]}, "structure_after_r2SCAN": {"cell_angstrom": [10.5, 10.5, 28.0], "elements": "Si Si O O Si O Si O Si Si O O O O O O Si O O Si O O Si O O O O O Si O O O O Si O O Si Si O O Si O Si Si O O Si Si O O O O O O Si O O O O O O O Si O O Si O Si Si O O Si O O O Hf Hf O Hf Hf O Hf Hf O O O O O O Hf O O O O O O O O O Hf Hf O O O Hf Hf O O O Hf O O O O Hf O Hf O O Hf Hf O Hf Hf Hf Hf O O O O O Hf O Hf O O O O O Hf O O O Hf Eu O Li Li O O O O Li Li O Li Li Eu", "tags": "10101111000111100010000110110000000110011110001110101001110001100001000111221222111212212211122122212112111212222121112212112121112222112121112211111111111111", "positions_angstrom": [[3.927, 6.221, 13.795], [3.743, 7.962, 6.262], [0.988, 5.304, 14.725], [6.683, 7.696, 8.156], [0.899, 6.037, 13.301], [1.2, 7.787, 9.605], [6.28, 0.596, 14.935], [2.709, 5.604, 9.314], [7.82, 4.75, 7.314], [2.595, 2.684, 7.591], [5.491, 1.182, 6.428], [3.648, 5.218, 15.01], [4.339, 8.622, 11.515], [8.732, 4.283, 14.622], [6.323, 9.621, 10.186], [7.615, 5.301, 8.833], [2.109, 6.927, 8.571], [10.08, 1.79, 8.427], [6.136, 6.87, 10.522], [6.416, 6.373, 9.041], [4.412, 10.348, 8.39], [3.906, 3.559, 7.91], [4.159, 0.345, 6.854], [9.671, 9.066, 10.829], [5.969, 0.721, 13.331], [9.396, 4.462, 7.151], [4.96, 2.95, 12.732], [4.717, 1.016, 10.904], [6.806, 7.455, 6.545], [1.114, 6.364, 7.439], [6.284, 1.548, 8.924], [2.072, 2.208, 9.027], [2.573, 7.153, 5.409], [4.028, 4.717, 9.031], [5.128, 5.672, 8.378], [0.054, 3.136, 10.562], [10.038, 7.872, 9.71], [6.64, 1.864, 7.359], [7.368, 5.939, 6.289], [4.865, 5.526, 12.675], [0.784, 3.382, 12.012], [2.4, 6.688, 13.091], [10.219, 10.417, 11.583], [9.496, 8.738, 6.617], [3.752, 9.564, 5.961], [1.523, 3.654, 6.918], [4.699, 1.39, 12.466], [0.615, 1.925, 9.624], [4.662, 4.165, 10.417], [0.493, 5.216, 5.222], [0.705, 4.981, 12.104], [6.892, 3.44, 7.082], [-0.048, 2.602, 13.202], [9.544, 8.254, 8.178], [1.056, 6.641, 5.847], [9.344, 6.638, 10.4], [8.91, 0.75, 12.024], [0.682, 0.575, 10.451], [3.296, 7.754, 7.826], [2.926, 1.389, 6.7], [8.011, 1.134, 6.961], [10.068, 6.911, 13.573], [5.442, 4.252, 11.847], [10.473, 7.84, 5.664], [5.292, 7.533, 5.929], [9.605, 1.288, 6.933], [10.063, 10.273, 6.552], [5.407, 0.339, 9.598], [0.107, 3.94, 6.214], [7.954, 8.522, 6.074], [10.096, 2.412, 5.825], [5.884, 8.338, 11.233], [2.551, 8.865, 17.817], [-0.159, 9.45, 18.822], [1.433, 4.222, 20.781], [8.153, 0.721, 22.163], [6.687, 2.36, 17.211], [4.151, 7.727, 20.587], [2.906, 0.723, 22.172], [5.567, 2.472, 21.062], [5.248, 7.698, 16.907], [9.491, 5.798, 15.407], [1.591, 1.386, 13.796], [9.404, 4.225, 20.577], [0.198, 2.452, 18.999], [9.402, 0.724, 20.58], [4.202, 2.476, 22.539], [5.172, 9.435, 18.882], [4.152, 0.727, 20.585], [0.32, 5.973, 21.062], [8.443, 2.817, 17.92], [7.004, 8.409, 12.378], [5.976, 4.283, 17.03], [9.401, 7.724, 20.578], [1.432, 7.725, 20.782], [5.254, 0.896, 16.246], [9.45, 2.476, 22.537], [7.01, 9.474, 22.586], [7.01, 5.969, 22.592], [6.396, 9.396, 17.304], [5.567, 9.473, 21.064], [3.234, 3.134, 17.439], [8.595, 5.69, 17.571], [1.759, 2.473, 22.598], [9.54, 7.581, 18.42], [9.473, 0.927, 18.4], [0.317, 4.497, 16.816], [1.76, 9.474, 22.597], [7.565, 6.67, 15.364], [2.904, 7.723, 22.174], [6.682, 0.723, 20.771], [4.152, 4.23, 20.587], [1.432, 0.723, 20.784], [0.77, 10.165, 12.801], [0.319, 2.473, 21.066], [5.483, 2.449, 18.872], [6.704, 6.235, 17.025], [5.479, 6.047, 18.964], [9.451, 9.469, 22.537], [8.156, 7.72, 22.164], [9.826, 4.221, 18.441], [7.009, 2.471, 22.586], [1.04, 9.431, 16.678], [3.921, 7.6, 18.418], [0.318, 9.472, 21.066], [2.229, 4.369, 16.136], [6.682, 4.223, 20.772], [1.98, 10.104, 15.097], [7.541, 0.474, 17.858], [2.168, 2.61, 12.196], [6.679, 7.721, 20.779], [2.904, 4.223, 22.173], [9.451, 5.97, 22.534], [8.155, 4.22, 22.162], [3.146, 5.773, 17.804], [-0.035, 0.581, 16.785], [4.202, 5.974, 22.549], [7.64, 8.018, 17.952], [1.759, 5.974, 22.593], [4.424, 4.274, 18.474], [-0.113, 7.77, 16.599], [0.154, 6.027, 19.041], [4.204, 9.476, 22.543], [5.565, 5.971, 21.07], [8.162, 2.701, 13.238], [4.451, 7.682, 14.184], [8.61, 4.967, 10.496], [3.414, 1.678, 16.195], [6.786, 9.618, 15.295], [7.061, 4.111, 11.778], [7.301, 1.847, 15.227], [2.135, 2.614, 15.189], [6.501, 7.974, 14.181], [7.706, 9.953, 11.554], [3.462, 0.709, 13.238], [4.326, 0.731, 18.793], [8.765, 7.447, 12.122], [2.938, 8.974, 13.116]]}, "run_times": ["melt and quench of 2 cells with the learned potential PET-MAD, 64 runs (158 atoms): 2,385 to 8,023 s each on 4 vCPUs (AMD EPYC, Intel Xeon).", "r²SCAN relaxation in VASP, 128 runs (158 atoms): 841 to 3,343 s each on 16 vCPUs (AMD EPYC, Intel Xeon).", "HSE06 single point in VASP, 4 runs (158 atoms): 1,158 to 1,667 s each on 16 vCPUs (AMD EPYC, Intel Xeon)."]}